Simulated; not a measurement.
{"series": "Adatoms on Ta(110) under 3% of biaxial tension", "what_changes": "the adatom", "about": "These values are gathered from the members' own records, and the series may have further members that aren't given here. A pair of members is compared in the methods that have both. The methods disagree on it if two put it in opposite orders, each by more than any stated margin, and it's otherwise too close to tell if one is within that margin. Signs are counted likewise. A percentage is null where the mean size is within the margin. Agreement between methods doesn't show that they're right.", "quantities": [{"quantity": "barrier for hopping, in the easiest direction, in eV", "methods_and_checks": ["Plane-wave PAW in the DFT code. Sites and paths were searched on a learned potential that was corrected to each member's first method, and were converged in every semilocal one, while any hybrid's values are single points. A barrier for hopping is the highest saddle on the lowest route that was found from the adatom's lowest site to a copy of it, less that site's energy. On flat faces, mostly of metals, r²SCAN+rVV10's barriers have a median error of 26% against 87 measurements, which misses our mark of 20%. No strained, capped, alloyed or partly covered metal was among them."], "members": [{"member": "Al", "r²SCAN+rVV10": 0.521, "PBEsol": 0.496, "RPBE": 0.488}, {"member": "Ti", "note": "Its own record lists a doubt.", "r²SCAN+rVV10": 0.272, "PBEsol": 0.376, "RPBE": 0.325}, {"member": "Mn", "r²SCAN+rVV10": 0.364, "PBEsol": 0.453, "RPBE": 0.381}, {"member": "Co", "note": "Its own record lists a doubt.", "r²SCAN+rVV10": 0.546, "PBEsol": 0.636, "RPBE": 0.543}, {"member": "Ni", "note": "Its own record lists a doubt.", "r²SCAN+rVV10": 0.532, "PBEsol": 0.549, "RPBE": 0.492}, {"member": "Cu", "note": "Its own record lists a doubt.", "r²SCAN+rVV10": 0.34, "PBEsol": 0.358, "RPBE": 0.297}, {"member": "Mo", "note": "Its own record lists a doubt.", "r²SCAN+rVV10": 0.754, "PBEsol": 0.763, "RPBE": 0.708}, {"member": "Ru", "r²SCAN+rVV10": 0.721, "PBEsol": 0.749, "RPBE": 0.685}, {"member": "Ag", "note": "Its own record lists a doubt.", "r²SCAN+rVV10": 0.299, "PBEsol": 0.31, "RPBE": 0.244}, {"member": "W", "note": "Its own record lists a doubt.", "r²SCAN+rVV10": 0.939, "PBEsol": 0.936, "RPBE": 0.882}, {"member": "Ir", "r²SCAN+rVV10": 0.837, "PBEsol": 0.861, "RPBE": 0.784}, {"member": "Pt", "note": "Its own record lists a doubt.", "r²SCAN+rVV10": 0.7, "PBEsol": 0.712, "RPBE": 0.63}, {"member": "Au", "note": "Its own record lists a doubt.", "r²SCAN+rVV10": 0.411, "PBEsol": 0.414, "RPBE": 0.328}], "agreement": {"margin": 0.02, "all methods": {"on_each_member's_sign": {"agree": 13, "disagree": 0}, "on_each_pair's_order": {"agree": 71, "disagree": 3, "too_close_to_tell": 4}}, "PBEsol against r²SCAN+rVV10": {"on_each_member's_sign": {"agree": 13, "disagree": 0}, "on_each_pair's_order": {"agree": 72, "disagree": 2, "too_close_to_tell": 4}, "mean_difference": 0.029, "mean_absolute_difference_as_percent_of_the_mean_size": 6.0, "mean_absolute_difference_in_changes_between_members_as_percent_of_their_mean_size": 16.7}, "RPBE against r²SCAN+rVV10": {"on_each_member's_sign": {"agree": 13, "disagree": 0}, "on_each_pair's_order": {"agree": 72, "disagree": 3, "too_close_to_tell": 3}, "mean_difference": -0.0345, "mean_absolute_difference_as_percent_of_the_mean_size": 8.1, "mean_absolute_difference_in_changes_between_members_as_percent_of_their_mean_size": 15.7}}}, {"quantity": "adsorption energy, in eV", "methods_and_checks": ["Plane-wave PAW in the DFT code. Sites and paths were searched on a learned potential that was corrected to each member's first method, and were converged in every semilocal one, while any hybrid's values are single points. An adsorption energy is from the clean slab and the free atom, and is negative where the atom binds. Against 26 measured adsorption energies of metal atoms, nearly all on metals, r²SCAN+rVV10's median error is 26% (0.53 eV; always guessing the measured median gives 15%), and it binds too strongly in 21. That misses our mark of 10%."], "members": [{"member": "Al", "r²SCAN+rVV10": -4.07, "PBEsol": -4.005, "RPBE": -3.383}, {"member": "Ti", "note": "Its own record lists a doubt.", "r²SCAN+rVV10": -4.613, "PBEsol": -5.367, "RPBE": -4.433}, {"member": "Mn", "r²SCAN+rVV10": -3.454, "PBEsol": -3.836, "RPBE": -3.005}, {"member": "Co", "note": "Its own record lists a doubt.", "r²SCAN+rVV10": -4.669, "PBEsol": -5.584, "RPBE": -4.344}, {"member": "Ni", "note": "Its own record lists a doubt.", "r²SCAN+rVV10": -4.935, "PBEsol": -5.579, "RPBE": -4.524}, {"member": "Cu", "note": "Its own record lists a doubt.", "r²SCAN+rVV10": -4.072, "PBEsol": -4.003, "RPBE": -3.239}, {"member": "Mo", "note": "Its own record lists a doubt.", "r²SCAN+rVV10": -4.94, "PBEsol": -5.941, "RPBE": -4.762}, {"member": "Ru", "r²SCAN+rVV10": -6.898, "PBEsol": -7.759, "RPBE": -6.399}, {"member": "Ag", "note": "Its own record lists a doubt.", "r²SCAN+rVV10": -3.432, "PBEsol": -3.356, "RPBE": -2.568}, {"member": "W", "note": "Its own record lists a doubt.", "r²SCAN+rVV10": -6.599, "PBEsol": -7.372, "RPBE": -6.172}, {"member": "Ir", "r²SCAN+rVV10": -8.425, "PBEsol": -8.99, "RPBE": -7.609}, {"member": "Pt", "note": "Its own record lists a doubt.", "r²SCAN+rVV10": -7.588, "PBEsol": -7.702, "RPBE": -6.534}, {"member": "Au", "note": "Its own record lists a doubt.", "r²SCAN+rVV10": -4.763, "PBEsol": -4.612, "RPBE": -3.679}], "agreement": {"margin": 0.02, "all methods": {"on_each_member's_sign": {"agree": 13, "disagree": 0}, "on_each_pair's_order": {"agree": 71, "disagree": 4, "too_close_to_tell": 3}}, "PBEsol against r²SCAN+rVV10": {"on_each_member's_sign": {"agree": 13, "disagree": 0}, "on_each_pair's_order": {"agree": 72, "disagree": 3, "too_close_to_tell": 3}, "mean_difference": -0.434, "mean_absolute_difference_as_percent_of_the_mean_size": 9.3, "mean_absolute_difference_in_changes_between_members_as_percent_of_their_mean_size": 27.9}, "RPBE against r²SCAN+rVV10": {"on_each_member's_sign": {"agree": 13, "disagree": 0}, "on_each_pair's_order": {"agree": 73, "disagree": 3, "too_close_to_tell": 2}, "mean_difference": 0.601, "mean_absolute_difference_as_percent_of_the_mean_size": 11.4, "mean_absolute_difference_in_changes_between_members_as_percent_of_their_mean_size": 20.2}}}]}